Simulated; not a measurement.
{"formula": "BaMg3Au", "space_group": "P2_1/m", "property": "relaxed structure and formation energy", "method": {"name": "r²SCAN", "program": "dft", "known_error": "On alloys and other crystals with few anions or none in our tests, it missed measured formation enthalpies by 0.05 eV per atom and volumes by 1.5% on average. Its competing phases and elements may have used any of our builds. Put on one zero, their energies agreed within 0.13 meV per atom in nine of ten, but about one magnetic run in fifty ended in another state."}, "notes": ["A learned potential took the relaxation's first steps, and DFT finished it. No distortion of lower symmetry was looked for, except any that an order of spins or orbitals brings, so the crystal may be unstable against one.", "The values with spin–orbit coupling rest on a further run, with no atom moved. All the others leave it out.", "The hull is built from a list of measured and predicted phases of these elements, in the same method. Most of those were relaxed by a learned potential and then loosely by DFT, which in a few left the potential's cell as it was.", "In our tests the cohesive energies of 22 transition metals missed by 0.4 eV per atom on average, and a compound carries its elements' errors in proportion.", "The states at the Fermi level are averaged over about 0.1 eV.", "A label such as Mg1 counts that element's sites, in the structure's order.", "The formation energy is relative to bcc Ba, hcp Mg and fcc Au.", "Our list of phases has no other structure of this formula, so none was compared."], "values": {"formation_energy_eV_per_atom": -0.319, "energy_above_hull_meV_per_atom": 77, "cohesive_energy_eV_per_atom": 2.44, "band_gap_eV": 0.0, "states_at_fermi_level_per_eV_per_atom": 0.46, "unenhanced_sommerfeld_coefficient_mJ_per_K2_per_mol_of_atoms": 1.09, "density_g_per_cm3": 4.96, "volume_Å3_per_atom": 27.24, "magnetic_order": "none", "formation_energy_with_spin_orbit_eV_per_atom": -0.324, "band_gap_with_spin_orbit_eV": 0.0, "states_at_fermi_level_with_spin_orbit_per_eV_per_atom": 0.47, "dimensions_of_bonding": 3, "is_polar": false, "nearest_neighbours_Å": {"Mg–Au": 2.79, "Ba–Au": 3.27}, "neighbours": {"Ba": "4 Au (1 at 3.27, 1 at 3.31 and 2 at 3.57 Å), 10 Mg at 3.56 to 4.02 Å and 2 Ba at 4.08 Å", "Mg1": "1 Au at 2.79 Å, 8 Mg at 3.15 to 3.85 Å and 4 Ba (2 at 3.60, 1 at 3.65 and 1 at 4.02 Å)", "Mg2": "2 Au at 2.87 and 2.89 Å, 6 Mg at 3.08 to 3.59 Å and 3 Ba (1 at 3.56, 1 at 3.73 and 1 at 3.81 Å)", "Au": "5 Mg (1 at 2.79, 2 at 2.87 and 2 at 2.89 Å) and 4 Ba (1 at 3.27, 1 at 3.31 and 2 at 3.57 Å)"}, "shortest_distances_of_other_pairs_Å": {"Au–Au": 3.62}, "lowest_mixture_of_other_formulas": [{"formula": "BaMg2Au", "space_group": "Cmcm", "share_of_atoms": 0.383, "formation_energy_eV_per_atom": -0.483, "structure_is_from": "OQMD"}, {"formula": "BaMg4Au2", "space_group": "P4_2/mnm", "share_of_atoms": 0.365, "formation_energy_eV_per_atom": -0.519, "structure_is_from": "Alexandria"}, {"formula": "Ba6Mg23", "space_group": "Fm-3m", "share_of_atoms": 0.252, "formation_energy_eV_per_atom": -0.084, "structure_is_from": "the Materials Project"}], "energy_above_that_mixture_meV_per_atom": 77}, "structure": {"cell": {"a": 6.091, "b": 6.369, "c": 7.637, "beta": 113.14}, "sites": [["Ba", "2e", 0.2006, 0.25, 0.1416], ["Mg", "2e", 0.6722, 0.25, 0.6191], ["Mg", "4f", 0.2361, 0.0085, 0.697], ["Au", "2e", 0.6176, 0.25, 0.9652]], "relaxed_in": "r²SCAN", "before_relaxation": {"source": "a calculated one from the Alexandria database", "space_group": "P2_1/m", "cell": {"a": 6.148, "b": 6.502, "c": 7.551, "beta": 113.01}, "sites": [["Ba", "2e", 0.2059, 0.25, 0.1515], ["Mg", "2e", 0.6962, 0.25, 0.6242], ["Mg", "4f", 0.2353, 0.0115, 0.6981], ["Au", "2e", 0.6185, 0.25, 0.962]]}}, "notes_on_the_results": {"notes": ["No moments survive from a start with parallel spins."]}, "run_times": {"relaxation_and_ground_state": ["The learned potential PET-MAD, first guess at the structure, which DFT may not use (10 atoms): 12 s on 4 vCPUs (AMD EPYC).", "r²SCAN single point, 2 runs (10 atoms): 11 s (120 k-points, light settings) and 15 s (36 k-points, spin-polarised) on 4 vCPUs (AMD EPYC).", "r²SCAN single point, 2 runs (10 atoms): 8 s (120 k-points, spin-polarised, light settings) and 14 s (336 k-points) on 16 vCPUs (AMD EPYC).", "r²SCAN relaxation (10 atoms, 150 k-points, 5 steps): 11 s on 16 vCPUs (AMD EPYC).", "r²SCAN single point with band energies (10 atoms, 160 k-points, bands at 256 k-points): 13 s on 16 vCPUs (AMD EPYC).", "r²SCAN single point with density of states (10 atoms, 80 k-points, 640-point k-mesh for the density of states): 7 s on 16 vCPUs (AMD EPYC).", "r²SCAN+SOC single point with density of states (10 atoms, 80 k-points, 640-point k-mesh for the density of states): 31 s on 16 vCPUs (AMD EPYC).", "Together these used 25 vCPU-minutes."]}}